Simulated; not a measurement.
{"film": "amorphous In–Ga–Zn oxide (In:Ga:Zn = 1:3:6)", "defect": "one H in an oxygen vacancy", "method": "Plane-wave PAW DFT in VASP 6.6.1, with the potentials In_d, Ga_d_GW, Zn, O and H, at 450 eV, in a periodic amorphous cell of about 72 metal atoms, made self-consistent at the one k-point (¼, ¼, ¼). Each run begins with a rough one in PBEsol, which in a charged cell gives a BRMIX warning, as it starts from neutral atoms. Every run is a single point at a structure that r²SCAN relaxed in our DFT code, in a cell that a learned potential had quenched. A defect's structure is a minimum from a search about one site. It needn't be the lowest there, nor its charge the stable one. The cell has one defect for about 100 O, and a uniform background cancels any charge. Its O are matched to the perfect film's by the least movement, which also names any vacant site, and a distance from the defect is from the nearest of that site and its H. r²SCAN and LAK are meta-GGAs, and HSE06 is a screened hybrid. A shift is a core electron's binding energy, as XPS sees it, less its element's mean in the perfect cell. An initial-state shift has no hole, and is that of the depth of r²SCAN's 1s level, for the metals too. A shift with the hole comes from the cost in total energy of taking an electron from one atom's O 1s, In 3d, Ga 2p or Zn 2p shell and out of the cell, while the valence electrons relax, without spin, and the atoms and the other core electrons are held. That cost less the 1s level's depth is set against its mean over eight O, or two atoms of that metal, drawn at random from the perfect cell, and the difference is added to the initial-state shift. A defect's cell is aligned with the perfect one on the levels of the half of the atoms that lie furthest from the defect. The atoms described are any hydroxyl's O, the nearest metal to any H on metal and, where electrons are trapped, the nearby metal or pair of metals whose spheres gain most s electrons in r²SCAN. Beside an H, those must also match the metals that hold the electrons in our DFT code. If that leaves no O or no metal, the most changed one is added, which is that within 4 Å whose 1s level the defect moves most, up or down. In, Ga and Zn count as bonded to O within 2.65, 2.35 and 2.5 Å, and to H within 2.45, 2.2 and 2.25, and H to O within 1.3.", "film's_making": "The film is modelled by 8 cubic, periodic and stoichiometric cells of 154 atoms, with no surface and no hydrogen of their own. A learned potential cooled each from a melt, at 10 K/ps from 1,900 to 700 K, at no pressure. r²SCAN relaxed the cells to zero pressure, though a cube keeps a shear stress of about 1 GPa, and aged them: it put a vacancy (neutral, and +2) or a proton at each O, or a hydride beside each metal atom, relaxed, undid that and relaxed again, and kept any form that was over 0.04 eV lower with no O–O or metal–metal bond. A wider search can still find lower ones. A sputtered or ALD film isn't made so, and its structure may differ.", "known_errors": "An initial-state shift can have the wrong sign beside a defect: in our first 450 or so defects, r²SCAN's hole added 0.4 to 1.0 eV at a hydroxyl, and took 0.3 to 1.0 eV from a metal with trapped electrons, 0.2 ± 0.1 from a hydride's metal and 0.1 ± 0.2 from an O beside a vacancy. Beside a charged defect that was alone, with no free carriers, the shifts would be roughly 0.2 eV higher for each positive charge and lower for each negative one, which can be 100% of them, and that isn't added. The few drawn atoms leave the zero of the shifts with a hole unsure by about 0.04 eV, or 8% of a shift of 0.5 eV. In five defects' cells, a cutoff of 600 eV or four k-points moved r²SCAN's shifts by at most 0.01 eV, or 2% of their mean size. Between gases, such shifts were within about 5% of those of PySCF with all electrons, though each metal had only two or three gases. No larger cell was tried, and no second code has repeated a film.", "lab_check": "Against hydroxyls' measured O 1s shifts in eight crystalline hydroxides and oxyhydroxides, r²SCAN's were 14% (0.16 eV) off on average, mostly too small, which passes our bar of 25%. LAK's and HSE06's were 12% off. In amorphous InGaZnO₄, ZnGa₂O₄ and ZnAl₂O₄, seven separations of O 1s from a metal's line, less the same in that metal's own oxide, were 92% (0.23 eV) off in r²SCAN, which misses that bar, though the sources themselves scatter by 0.1 to 0.3 eV. The shifts of metal–metal bonds in GaSe and InSe had the right sign and were 33% too small, but are too few for a test. No shift at a vacancy or a hydride was checked.", "series": "XPS shifts: single H atoms in oxygen vacancies in amorphous In–Ga–Zn oxide (In:Ga:Zn = 1:3:6)", "cell": {"name": "cell 7, site 102, from a later search", "atoms_with_no_defect": "In7 Ga21 Zn42 O84", "side_Å": 12.59, "film's_density_g/cm³": 5.44}, "charge": "−1", "hydrogen_is": "H on metal", "metals_about_the_vacant_site_in_the_perfect_film": "GaZn3", "atoms_within_4_Å_of_the_defect_or_described_below,_by_their_numbers_in_this_cell,_xyz_in_Å": "the vacant site: 1.56 -0.82 0.81; H 153: 0.00 0.00 0.00; Zn 49: 0.68 0.06 1.56; Zn 28: 0.92 -0.42 -1.33; Ga 24: 1.60 -2.28 1.66; Zn 51: 3.26 -0.13 1.63; O 136: 0.19 1.25 -2.25; O 72: 2.65 -3.22 0.42; O 137: 0.08 -2.19 -1.66; O 82: 3.51 1.08 0.17; O 78: 1.13 1.91 1.82; Zn 34: 0.08 2.68 -1.03; O 124: -0.06 -3.19 1.23; O 107: -0.69 0.10 2.93; Ga 9: -1.01 -2.83 -0.30; O 76: -2.52 -1.80 -0.06; O 127: 2.41 -2.58 3.33; O 90: -2.98 0.83 1.16; Ga 21: -3.30 -0.20 -0.34; O 132: 4.83 -1.43 1.45; Zn 68: 4.43 -2.58 -0.04; O 120: 2.58 -0.19 -2.47; Zn 65: -1.52 0.87 -3.03; O 81: -3.06 0.78 -1.85; Zn 40: 2.68 2.66 0.72; Ga 10: -2.49 0.14 2.77; Zn 57: 4.22 0.48 -1.46; O 88: 4.03 0.23 3.48; O 92: -1.73 3.33 -0.92; Zn 53: -2.73 2.76 0.83", "about_this_form": ["Its H is bonded as at charge +1, and metals nearby trap the two further electrons. Except in Ga-rich films with no In, such forms nearly always lie over their site's form at +1 in HSE06, even with the Fermi level at the conduction edge."], "atoms": [{"line": "O 1s of atom 78", "is": "the most changed O within 4 Å", "neighbours_(and_how_many_O_each_metal_has)": "Zn at 1.93 Å (2 O), Zn at 1.95 Å (4 O), Zn at 1.98 Å (4 O), Zn at 2.04 Å (4 O)", "from_the_defect_Å": 2.88, "in_the_perfect_film": "Zn at 1.87 Å (3 O), Zn at 2.10 Å (4 O), Zn at 2.13 Å (4 O), Zn at 2.21 Å (4 O), Zn at 2.22 Å (5 O)", "moved_from_there_Å": 0.57, "initial-state_shift_in_r²SCAN_eV": -0.76, "of_which_the_change_from_the_perfect_film_eV": -0.6, "shift_with_the_hole_eV": {"r²SCAN": -0.92, "LAK": -0.98, "HSE06": -0.95}}, {"line": "Zn 2p of atom 28", "is": "the nearest metal to an H on metal", "neighbours": "O at 1.98, 2.02 and 2.04 Å; H at 1.67 Å; nearest metal Zn at 2.86 Å", "from_the_defect_Å": 1.67, "in_the_perfect_film": "O at 1.99, 2.00, 2.03 and 2.05 Å; nearest metal Zn at 2.92 Å", "moved_from_there_Å": 0.43, "initial-state_shift_in_r²SCAN_eV": 0.7, "of_which_the_change_from_the_perfect_film_eV": 0.31, "shift_with_the_hole_eV": {"r²SCAN": 0.46, "LAK": 0.46, "HSE06": 0.45}}, {"line": "Ga 2p of atom 24", "is": "a metal with a share of the trapped electrons", "neighbours": "O at 1.88, 1.88 and 1.93 Å; nearest metal Zn at 2.52 Å", "from_the_defect_Å": 1.69, "in_the_perfect_film": "O at 1.82, 1.84, 1.85 and 1.92 Å; nearest metal Zn at 3.06 Å", "moved_from_there_Å": 0.36, "s_electrons_gained_in_r²SCAN": 0.08, "initial-state_shift_in_r²SCAN_eV": -0.16, "of_which_the_change_from_the_perfect_film_eV": -0.05, "shift_with_the_hole_eV": {"r²SCAN": -0.64, "LAK": -0.66, "HSE06": -0.67}}], "other_atoms_within_4_Å": {"columns": "the atom (and its neighbours), its distance from the defect in Å, its initial-state shift in r²SCAN, and the change in that from the perfect film, in eV", "rows": ["Zn 49 (2 O and 1 H, was 3 O) 1.45 0.78 0.11", "Zn 51 (3 O, was 4 O) 2.01 0.45 0.20", "O 136 (Zn4) 2.58 0.26 -0.20", "O 72 (InGaZn) 2.66 -0.34 -0.10", "O 137 (Ga2Zn) 2.75 0.17 -0.12", "O 82 (Zn3) 2.80 -0.67 -0.07", "Zn 34 (3 O, was 4 O) 2.88 0.71 0.34", "O 124 (Ga2Zn) 2.90 -0.16 -0.27", "O 107 (GaZn2) 3.02 -0.52 -0.58", "Ga 9 (4 O) 3.02 -0.09 -0.05", "O 76 (Ga2Zn) 3.10 -0.28 -0.12", "O 127 (InGaZn) 3.18 -0.71 -0.39", "O 90 (Ga2Zn) 3.30 0.18 -0.23", "Ga 21 (4 O) 3.32 -0.25 -0.05", "O 132 (InZn3) 3.39 -0.15 -0.13", "Zn 68 (4 O) 3.47 -0.13 -0.07", "O 120 (Zn4) 3.49 0.27 0.05", "Zn 65 (4 O) 3.50 0.17 -0.08", "O 81 (GaZn2) 3.66 -0.15 0.05", "Zn 40 (4 O) 3.66 -0.22 -0.23", "Ga 10 (4 O) 3.72 0.04 -0.23", "Zn 57 (4 O) 3.73 -0.08 -0.01", "O 88 (In3Zn) 3.78 -0.30 -0.15", "O 92 (Zn4) 3.86 -0.19 -0.03", "Zn 53 (4 O) 3.97 0.20 -0.03"]}, "initial-state_shifts_in_r²SCAN_of_the_cell's_83_O": {"mean_change_from_the_perfect_film_of_the_15_within_4_Å_eV": -0.19, "greatest_eV": {"here": 0.8, "at_the_same_sites_in_the_perfect_film": 0.73}, "number_over_+0.8_eV": {"here": 0, "at_the_same_sites_in_the_perfect_film": 0}}, "rough_addition_to_the_shifts_beside_the_defect_if_it_were_alone,_with_no_background_or_free_carriers,_as_a_point_charge_in_the_film's_calculated_static_permittivity_eV": -0.23, "mean_seconds_for_one_hole_on_16_vCPUs,_with_the_last_two_starting_from_r²SCAN's_orbitals": {"the start in PBEsol": 151, "r²SCAN": 216, "LAK": 291, "HSE06": 1959}, "run_times": ["r²SCAN ground state, with core levels and field gradients, in VASP, 2 runs (154 atoms): 504 to 739 s each on 16 vCPUs (AMD EPYC).", "single points with a core hole in r²SCAN, then LAK, then HSE06, in VASP, 3 runs (154 atoms): 2,418 to 2,762 s each on 16 vCPUs (AMD EPYC, Intel Xeon).", "LAK ground state, with core levels and field gradients, in VASP (154 atoms): 545 s on 16 vCPUs (Intel Xeon).", "HSE06 ground state, with core levels and field gradients, in VASP (154 atoms): 2,997 s on 16 vCPUs (AMD EPYC)."]}